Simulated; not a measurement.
{"formula": "ZrAu3Zn6", "space_group": "P2_1/m", "property": "relaxed structure and formation energy", "method": {"name": "r²SCAN", "program": "our DFT code", "known_error": "On alloys and other crystals with few anions or none in our tests, it missed measured formation enthalpies by 0.05 eV per atom and volumes by 1.5% on average. Its competing phases and elements may have used any of our builds. Put on one zero, their energies agreed within 0.13 meV per atom in nine of ten, but about one magnetic run in fifty ended in another state."}, "notes": ["The values with spin–orbit coupling rest on a further run, with no atom moved. All the others leave it out. In our tests on six compounds, our DFT code and VASP differed by 0.01 eV per atom on average in the coupling's effect on the formation energy.", "The hull is built from a list of measured and predicted phases of these elements, in the same method. Most of those were relaxed by a learned potential and then loosely by DFT, which in a few left the potential's cell as it was.", "In our tests the cohesive energies of 22 transition metals missed by 0.4 eV per atom on average, and a compound carries its elements' errors in proportion.", "The states at the Fermi level are averaged over about 0.1 eV.", "A label such as Au1 counts that element's sites, in the structure's order.", "The formation energy is relative to ω-Zr (lower in r²SCAN than its usual form), fcc Au and hcp Zn.", "Our list of phases has no other structure of this formula, so none was compared."], "structure": {"cell": {"a": 8.7, "b": 3.39, "c": 11.663, "beta": 104.7}, "sites": [["Zr", "2e", 0.0263, 0.25, 0.2567], ["Au", "2e", 0.318, 0.25, 0.4328], ["Au", "2e", 0.6432, 0.25, 0.178], ["Au", "2e", 0.8772, 0.25, 0.9167], ["Zn", "2e", 0.1907, 0.25, 0.6559], ["Zn", "2e", 0.1876, 0.25, 0.9173], ["Zn", "2e", 0.3415, 0.25, 0.212], ["Zn", "2e", 0.5787, 0.25, 0.9403], ["Zn", "2e", 0.59, 0.25, 0.3893], ["Zn", "2e", 0.9001, 0.25, 0.5288]], "relaxed_in": "r²SCAN", "before_relaxation": {"source": "a calculated one from the Alexandria database", "space_group": "P2_1/m", "cell": {"a": 8.892, "b": 3.311, "c": 12.099, "beta": 105.56}, "sites": [["Zr", "2e", 0.0364, 0.25, 0.2584], ["Au", "2e", 0.3277, 0.25, 0.4305], ["Au", "2e", 0.6429, 0.25, 0.1781], ["Au", "2e", 0.8746, 0.25, 0.9164], ["Zn", "2e", 0.1796, 0.25, 0.6598], ["Zn", "2e", 0.1799, 0.25, 0.9131], ["Zn", "2e", 0.3475, 0.25, 0.2141], ["Zn", "2e", 0.5823, 0.25, 0.9443], ["Zn", "2e", 0.5972, 0.25, 0.3869], ["Zn", "2e", 0.895, 0.25, 0.5293]]}}, "values": {"formation_energy_eV_per_atom": -0.232, "energy_above_hull_meV_per_atom": 63, "cohesive_energy_eV_per_atom": 2.71, "band_gap_eV": 0.0, "states_at_fermi_level_per_eV_per_atom": 0.33, "unenhanced_sommerfeld_coefficient_mJ_per_K2_per_mol_of_atoms": 0.78, "density_g_per_cm3": 10.73, "volume_Å3_per_atom": 16.63, "magnetic_order": "none", "formation_energy_with_spin_orbit_eV_per_atom": -0.246, "band_gap_with_spin_orbit_eV": 0.0, "states_at_fermi_level_with_spin_orbit_per_eV_per_atom": 0.32, "dimensions_of_bonding": 3, "is_polar": false, "nearest_neighbours_Å": {"Au–Zn": 2.54, "Zn–Zn": 2.58, "Zr–Au": 2.83}, "neighbours": {"Zr": "4 Au (1 at 2.83, 2 at 2.92 and 1 at 3.22 Å), 7 Zn (2 at 2.91, 3 at 2.92 and 2 at 2.95 Å) and 2 Zr at 3.39 Å", "Au1": "7 Zn (6 at 2.54 to 2.67 and 1 at 3.08 Å) and 1 Zr at 2.83 Å", "Au2": "9 Zn at 2.62 to 2.75 Å and 1 Zr at 3.22 Å", "Au3": "6 Zn (1 at 2.68, 3 at 2.70 and 2 at 2.74 Å), 2 Zr at 2.92 Å and 2 Au at 3.02 Å", "Zn1": "6 Zn (1 at 2.59, 4 at 2.70 and 1 at 3.06 Å), 3 Au (2 at 2.70 and 1 at 3.08 Å) and 2 Zr at 2.91 Å", "Zn2": "5 Au (2 at 2.67, 1 at 2.70 and 2 at 2.74 Å), 3 Zn (2 at 2.84 and 1 at 3.06 Å) and 2 Zr at 2.92 Å", "Zn3": "3 Zn (1 at 2.58 and 2 at 2.67 Å), 4 Au (1 at 2.63, 2 at 2.70 and 1 at 2.75 Å) and 1 Zr at 2.92 Å", "Zn4": "6 Zn (2 at 2.67, 2 at 2.77 and 2 at 2.84 Å) and 4 Au (2 at 2.67 and 2 at 2.68 Å)", "Zn5": "4 Au (1 at 2.54, 1 at 2.62 and 2 at 2.64 Å) and 4 Zn (1 at 2.58, 2 at 2.70 and 1 at 2.77 Å)", "Zn6": "6 Zn at 2.59 to 2.77 Å, 2 Au at 2.67 Å and 2 Zr at 2.95 Å"}, "lowest_mixture_of_other_formulas": [{"formula": "AuZn3", "space_group": "Pm-3n", "share_of_atoms": 0.686, "formation_energy_eV_per_atom": -0.18, "structure_is_from": "the Materials Project"}, {"formula": "Zr3Au4Zn2", "space_group": "C2/m", "share_of_atoms": 0.257, "formation_energy_eV_per_atom": -0.575, "structure_is_from": "Alexandria"}, {"formula": "ZrAuZn2", "space_group": "Cmcm", "share_of_atoms": 0.057, "formation_energy_eV_per_atom": -0.426, "structure_is_from": "Alexandria"}], "energy_above_that_mixture_meV_per_atom": 63}, "notes_on_the_results": {"notes": ["DFT reaches this structure both by itself and after a learned potential has taken the relaxation's first steps. No distortion of lower symmetry was looked for, except any that an order of spins or orbitals brings, so the crystal may be unstable against one.", "No lower state came from starting with parallel or opposed spins."]}, "run_times": {"relaxation_and_ground_state": ["The learned potential PET-MAD, first guess at the structure, which DFT may not use (20 atoms): 13 s on 4 vCPUs (AMD EPYC).", "Our DFT code, r²SCAN single point, 2 runs (20 atoms, 30 k-points, spin-polarised): 42 s each on 4 vCPUs (Intel Xeon).", "Our DFT code, r²SCAN single point, 14 runs: from 10 s (20 atoms, 120 k-points, light settings) to 98 s (40 atoms, 60 k-points, spin-polarised, light settings) on 16 vCPUs, summing to 8.7 min.", "Our DFT code, r²SCAN relaxation, 3 runs (20 atoms): from 15 s (48 k-points, 6 steps) to 57 s (120 k-points, 8 steps) on 16 vCPUs, summing to 1.8 min.", "Our DFT code, r²SCAN single point with band energies (20 atoms, 140 k-points, bands at 206 k-points): 37 s on 16 vCPUs (Intel Xeon).", "Our DFT code, r²SCAN single point with density of states (20 atoms, 70 k-points, 560-point k-mesh for the density of states): 30 s on 16 vCPUs (Intel Xeon).", "Our DFT code, r²SCAN+SOC single point with density of states (20 atoms, 70 k-points, 560-point k-mesh for the density of states): 1.9 min on 16 vCPUs (Intel Xeon).", "Together these used 3.7 vCPU-hours."]}}